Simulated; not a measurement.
{"material": "amorphous Ti₃₆Ge₃₁Hf₂₆La₇ oxide", "nominal_atomic_percent": {"Ge": 10.46, "Hf": 8.77, "La": 2.36, "O": 66.27, "Ti": 12.14}, "how_its_cells_were_made": "The learned potential PET-MAD-S 1.6 cooled 6 melts of about 100 atoms (starting temperature 3700 to 4200 K) at 81 to 93 K/ps, with its pressure corrected to DFT's, to 45% of their starting temperature, and then to 300 K in a few ps. VASP, in r²SCAN+rVV10 without spin, then relaxed each glass's atoms and volume at 0 K. Springs kept the hot anions from pairing. So fast a quench leaves more disorder than a real glass has, and the composition may really crystallise or unmix.", "cell": "Number 5 of 6. One cell's values scatter about the glass's.", "atoms_in_the_cell": {"Ge": 11, "Hf": 9, "La": 2, "O": 67, "Ti": 12}, "structure": {"method": "A learned potential's quench, last relaxed in r²SCAN+rVV10 by our DFT code.", "cubic_cell_side_angstrom": 10.829, "positions_angstrom": {"Ge": [[2.27, 8.29, 4.46], [10.82, 3.16, 4.93], [6.83, 4.07, 8.57], [6.3, 1.76, 0.01], [9.32, 7.99, 1.49], [4.97, 9.96, 10.18], [6.84, 0.62, 7.24], [2.11, 0.63, 4.09], [4.05, 7.7, 6.41], [0.4, 10.63, 7.67], [0.36, 4.43, 7.95]], "Hf": [[5.18, 1.33, 2.9], [7.63, 3.65, 4.67], [1.74, 6.83, 1.72], [7.77, 5.11, 1.83], [8.77, 6.14, 9.73], [9.37, 0.28, 4.68], [3.86, 4.53, 8.18], [3.91, 3.93, 1.05], [5.03, 6.21, 3.28]], "La": [[1.67, 7.42, 8.99], [1.65, 1.44, 10.21]], "O": [[2.35, 8.15, 6.37], [3.34, 5.65, 2.15], [7.35, 9.95, 8.05], [1.95, 0.67, 7.54], [4.04, 7.68, 4.61], [4.16, 5.28, 10.17], [6.19, 2.36, 4.31], [6.81, 5.21, 3.67], [7.44, 0.14, 5.65], [10.25, 10.5, 6.3], [5.26, 8.92, 6.75], [0.01, 7.97, 2.37], [0.08, 3.25, 6.72], [8.85, 6.62, 2.62], [2.69, 8.48, 2.67], [4.95, 10.03, 1.13], [1.54, 9.9, 4.62], [1.41, 6.79, 4.04], [5.19, 7.51, 1.39], [0.52, 1.45, 4.31], [10.52, 2.43, 0.93], [8.56, 9.26, 4.22], [7.97, 4.96, 6.28], [9.26, 4.79, 0.43], [8.56, 4.11, 8.82], [8.26, 1.76, 10.54], [8.32, 3.32, 2.62], [0.57, 9.25, 8.63], [5.13, 0.9, 7.17], [3.41, 2.57, 8.83], [6.64, 5.8, 9.12], [4.66, 2.01, 0.83], [4.0, 3.09, 2.96], [1.08, 5.84, 10.75], [5.56, 8.37, 9.61], [6.37, 7.82, 3.56], [3.29, 1.49, 5.08], [7.29, 7.72, 6.13], [5.94, 10.26, 3.52], [10.39, 0.92, 8.81], [5.74, 5.03, 1.39], [9.36, 0.53, 2.67], [1.57, 3.86, 4.43], [2.44, 8.07, 0.27], [5.64, 3.89, 7.37], [10.22, 5.93, 8.03], [0.44, 5.2, 2.26], [3.2, 0.4, 2.72], [3.31, 3.41, 6.54], [1.93, 5.14, 8.03], [7.94, 9.09, 1.47], [4.21, 6.51, 7.65], [3.28, 10.33, 10.05], [6.03, 0.44, 9.72], [4.27, 5.13, 4.76], [2.08, 3.43, 0.58], [0.07, 3.44, 9.39], [6.18, 3.34, 10.07], [9.91, 7.07, 5.34], [7.78, 1.96, 7.86], [7.42, 6.61, 0.41], [8.33, 7.5, 8.26], [1.32, 10.61, 0.98], [9.77, 7.6, 10.68], [6.87, 1.35, 1.66], [9.14, 2.28, 5.05], [9.85, 4.58, 4.37]], "Ti": [[6.97, 9.14, 4.87], [2.76, 9.73, 1.19], [6.24, 8.99, 2.13], [6.69, 8.33, 7.94], [3.32, 3.61, 4.65], [10.44, 6.3, 3.77], [5.59, 6.45, 10.75], [0.32, 4.31, 0.68], [8.74, 6.54, 6.59], [9.22, 2.28, 9.1], [3.47, 1.66, 7.18], [8.93, 1.84, 1.62]]}}, "density": {"method": "The volume that VASP's r²SCAN+rVV10 gave after the learned potential's quench.", "known_error": "It was 4% from the measured density (root mean square) in 45 oxide glasses and dense films.", "g_per_cm3": 5.66}, "thermal_conductivity": {"method": "Calculated by the harmonic theory of Allen and Feldman, in r²SCAN+rVV10 without spin, by our plane-wave PAW DFT code. That relaxed the cell's atoms again at its volume, to 0.003 eV/Å, and found its force constants by perturbation theory, at 500 eV and Γ. They were interpolated to 4×4×4 wavevectors, with the long-ranged forces of the Born charges. A mode's diffusivity sums its couplings to the others by the heat flux, and we gave that sum's delta function a Gaussian's standard deviation of 1.2 meV, which is four spacings of the lower half of the modes. The modes have Bose–Einstein statistics, and the structure is frozen at every temperature. Anharmonicity, the long free paths of sound waves, any electrons' heat and a film's interfaces are left out.", "known_error": "It usually reads low, and it failed its check on films. For about 55 bulk oxide glasses at room temperature, it gave a median 0.8 of the measured value, and 0.65 to 1.1 for eight in ten. About a quarter of those were measured as diffusivities, which we multiplied by our own heat capacities. For 19 oxide and nitride films the median was 0.8 too, but that range was 0.5 to 1.6, and it predicted the changes between one laboratory's films no better than assuming none. In–Zn and In–Ga–Zn oxides read 0.45 to 0.75, and no oxide of Hf or Zr could be checked. Other temperatures are nearly unchecked, and the cold values can be much lower still, as Si₃N₄'s was at 100 K.", "cautions": ["Some of these results are doubtful; see the notes after them."], "at_300_k_w_per_m_k": 0.777, "along_x_y_and_z_at_300_k_w_per_m_k": [0.81, 0.758, 0.763], "by_temperature_w_per_m_k": {"100 K": 0.382, "150 K": 0.526, "200 K": 0.635, "250 K": 0.716, "300 K": 0.777, "400 K": 0.856, "500 K": 0.903, "600 K": 0.931}, "notes_on_the_results": {"cautions": ["In this cell, some interpolated modes away from Γ are imaginary, and are left out."]}}, "dielectric_response": {"method": "Perturbation theory in r²SCAN+rVV10 by our DFT code, on a shifted 2×2×2 mesh, with the ions' part from the harmonic modes at Γ. One soft mode can dominate that part in a cell.", "known_error": "These weren't themselves checked against measurements. In 356 oxide cells both constants were a median 2% above those of a method in VASP, whose static constant erred by about 25% against measured oxides. That one was 1.6 to 1.8 times too high for five of nine films with much La or Zr, and only 0.4 to 0.6 of the four highest measured constants, those of Nb₂O₅, SrTa₂O₆, LaLuO₃ and a bismuth borate.", "electronic_dielectric_constant": 4.17, "static_dielectric_constant": 15.8, "mean_born_charges_e": {"Ge": 3.81, "Hf": 5.08, "La": 4.47, "O": -2.27, "Ti": 4.62}}, "run_times": ["r²SCAN+rVV10 relaxation, perturbation theory with a field and Allen–Feldman sums in our DFT code (101 atoms): 738 s on 16 vCPUs (AMD EPYC)."]}